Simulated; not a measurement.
{"formula": "La2NiPd3Al2", "space_group": "P3m1", "property": "orbital make-up of the electronic states", "method": {"name": "r²SCAN, with Löwdin's projections of the states", "program": "our DFT code", "known_error": "In our tests on 61 crystals, our DFT code and VASP agreed within 0.05 eV on a centre and 1 point on a share nine times in ten, but another choice of orbitals often changes a share by 10 to 60% of itself, and typically moves a centre by 0.1 eV, or by 0.3 for an early metal's d and 0.7 for a metal's p."}, "notes": ["Our DFT code projects the states on free atoms' orbitals, made orthogonal by Löwdin's method, and our own script averages over energy, so counts and shares are approximate.", "A shell's centre is the mean energy of the middle 80% of its filled states, over all its element's atoms, and its marks are the means around their 10% and 90% points. Its count includes its share of the bonds, so a formally empty shell has one too.", "Energies are from the Fermi level, and states are counted down to −12 eV, or −17 for La 5d and Al 3p. A shell may have gaps between its marks, so its centre is a mean and needn't be a level. Weight in a distant band can pull a mark far out, and the centre too.", "Densities of states are of both spins, and are converged to about 5%, except beside narrow peaks and in dips. Those at the Fermi level are averaged over about 0.1 eV, so beside a steep edge they take in its tail.", "The rest of the states lies in shells that aren't named, such as most elements' outer s, or in no orbital, as between the atoms. Most metals' empty p shells aren't projected on, so their neighbours' counts and shares take in part of that weight.", "The d shell of La is wide enough to take in part of the neighbours' states, so its weight in the filled states and at the Fermi level can be too high.", "The f shell of La is empty in the free atom, so its count is mixed in from other states, and its weight in the filled states and at the Fermi level depends much on the projection."], "structure": {"cell": {"a": 4.356, "c": 9.878}, "sites": [["La", "1a", 0, 0, 0], ["La", "1b", "1/3", "2/3", 0.4868], ["Ni", "1a", 0, 0, 0.2935], ["Pd", "1a", 0, 0, 0.6805], ["Pd", "1b", "1/3", "2/3", 0.1857], ["Pd", "1b", "1/3", "2/3", 0.8087], ["Al", "1c", "2/3", "1/3", 0.2507], ["Al", "1c", "2/3", "1/3", 0.7437]], "relaxed_in": "r²SCAN", "starting_structure": "a calculated one from the Open Quantum Materials Database"}, "values": {"filled_shells": {"La 5d": {"electrons_per_atom": 2.0, "centre_eV": -2.45, "lower_mark_eV": -5.5, "upper_mark_eV": -0.4}, "La 4f": {"electrons_per_atom": 0.2, "centre_eV": -2.13, "lower_mark_eV": -4.4, "upper_mark_eV": -0.3}, "Ni 3d": {"electrons_per_atom": 8.9, "centre_eV": -1.72, "lower_mark_eV": -3.0, "upper_mark_eV": -1.1}, "Pd 4d": {"electrons_per_atom": 9.3, "centre_eV": -3.6, "lower_mark_eV": -4.9, "upper_mark_eV": -2.2}, "Al 3p": {"electrons_per_atom": 2.1, "centre_eV": -2.8, "lower_mark_eV": -5.0, "upper_mark_eV": -0.5}}, "states_at_the_fermi_level_per_eV_per_atom": 0.54, "mean_states_per_eV_per_atom_in_ranges_from_the_fermi_level": {"−1.5 to 0 eV": 0.66, "−0.3 to 0 eV": 0.43, "0 to 0.3 eV": 0.65, "0 to 1.5 eV": 0.64}, "shares_at_the_fermi_level_percent": {"La 5d": 29, "Al 3p": 29, "Pd 4d": 10, "Ni 3d": 9, "La 4f": 4, "the rest": 18}, "states_at_the_fermi_level_per_eV_per_atom_of_its_element": {"La 5d": 0.63, "La 4f": 0.091, "Ni 3d": 0.4, "Pd 4d": 0.15, "Al 3p": 0.61}}, "ground_state": {"method": "r²SCAN", "program": "our DFT code", "energy_above_hull_meV_per_atom": 46, "magnetic_order": "none"}, "notes_on_the_results": {"notes": ["Within 1.5 eV of the Fermi level the density of states, per eV and atom and averaged over about 0.1 eV, is highest (2.13) at the lower end of that range. Within 1.5 eV of the Fermi level it is lowest (0.25) at +1.40 eV."]}, "run_times": {"this_property": ["Our DFT code, r²SCAN single point with density of states (8 atoms, 400 k-points, 2,023-point k-mesh for the density of states): 29 s on 16 vCPUs (AMD EPYC)."]}}